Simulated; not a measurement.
{"formula": "GeSi3O8", "space_group": "P3_221", "property": "phonon spectrum", "method": {"name": "harmonic phonons by finite displacements in r²SCAN", "program": "The DFT code for the forces and phonopy 4.13 for the interpolation, with our own scripts for the force constants and sums", "known_error": "In our tests of r²SCAN on insulators without moments, the highest optical frequency at Γ, without any longitudinal shift, was typically 1.3% from the measured one (91 crystals) and the entropy at 298 K 1.2% (62), with nine in ten within about 6 and 4%, but one soft polar mode was 30% too low."}, "notes": ["The force constants are from frozen waves at 4 distinct wavevectors, on a superlattice that is at least 10 Å across.", "The LO–TO splitting is from Born charges and ε∞ found by perturbation theory with r²SCAN.", "The optical frequencies at Γ are without the shift of the longitudinal modes.", "The sums over the modes are given whether or not the crystal survives to each temperature, and leave out anharmonicity and thermal expansion.", "An instability between the calculated wavevectors could be missed, as could a weak one to a uniform strain.", "The Debye temperature is that of a Debye spectrum with the same mean frequency, and can lie far from the usual one, which rests on the sound waves.", "The dispersion's lines are in the reciprocal axes of the conventional cell, and run from Γ up to the wave that doubles the primitive cell. A point with * is interpolated, which is least sure for the lowest branches, and can make a real mode imaginary. At ζ = 0 the longitudinal modes have their shift for that direction. Only the lowest and the highest modes are listed, and … stands for the rest.", "The remaining notes are on the crystal's structure and ground state.", "The gap in r²SCAN is typically 20 to 30% too narrow, by our tests."], "structure": {"cell": {"a": 9.877, "c": 5.465}, "sites": [["Ge", "3a", 0.2359, 0, "2/3"], ["Si", "3a", 0.7296, 0, "2/3"], ["Si", "6c", 0.232, 0.5026, 0.6811], ["O", "6c", 0.0582, 0.8527, 0.5585], ["O", "6c", 0.0658, 0.3701, 0.5717], ["O", "6c", 0.1408, 0.7072, 0.2306], ["O", "6c", 0.2095, 0.6407, 0.7957]], "relaxed_in": "r²SCAN", "starting_structure": "an ordered model of a disordered alloy, made by putting other elements into a structure from the Materials Project or the Crystallography Open Database and relaxing it with the learned potential PET-OMat"}, "values": {"has_imaginary_modes": false, "highest_frequency_cm-1": 1202, "optical_frequencies_at_gamma_cm-1": [64, 64, 70, 120, 121, 121, 128, 128, 132, 132, 132, 133, 141, 144, 144, 167, 167, 195, 195, 216, 221, 225, 232, 232, 245, 245, 277, 277, 277, 283, 286, 286, 290, 296, 296, 318, 340, 340, 344, 345, 357, 357, 380, 395, 395, 402, 403, 403, 420, 420, 423, 423, 433, 451, 451, 455, 467, 471, 490, 490, 498, 579, 579, 599, 604, 604, 654, 654, 655, 672, 691, 724, 724, 740, 740, 743, 777, 777, 786, 813, 813, 989, 994, 994, 1002, 1002, 1009, 1011, 1011, 1020, 1060, 1060, 1076, 1076, 1101, 1105, 1105, 1121, 1121, 1143, 1143, 1143, 1151, 1170, 1170], "highest_longitudinal_frequency_at_gamma_cm-1": 1202, "frequencies_at_zone_boundary_cm-1": {"M": [53, 53, 76, 76, 82, 85, 87, 89, 108, 118, 124, 127, 131, 134, 144, 149, 154, 157, 166, 176, 200, 205, 207, 210, 216, 224, 234, 245, 249, 260, 261, 270, 277, 283, 289, 291, 302, 310, 313, 325, 336, 348, 359, 373, 377, 388, 392, 395, 397, 402, 408, 410, 417, 422, 431, 440, 440, 453, 470, 470, 480, 488, 504, 534, 560, 575, 586, 604, 618, 646, 648, 664, 687, 687, 729, 729, 733, 735, 750, 767, 790, 801, 804, 807, 989, 995, 998, 998, 1003, 1007, 1009, 1030, 1038, 1060, 1076, 1076, 1103, 1105, 1106, 1114, 1119, 1127, 1139, 1143, 1148, 1173, 1174, 1194], "A": [53, 67, 67, 73, 74, 74, 74, 115, 115, 116, 125, 125, 155, 156, 156, 160, 167, 167, 183, 183, 184, 188, 216, 216, 223, 251, 253, 253, 254, 254, 254, 277, 277, 283, 287, 287, 297, 307, 307, 328, 328, 353, 355, 355, 357, 391, 396, 396, 398, 407, 410, 410, 423, 426, 426, 432, 437, 437, 447, 447, 489, 489, 502, 538, 538, 547, 577, 577, 619, 658, 658, 678, 686, 686, 714, 714, 721, 751, 773, 773, 800, 815, 815, 830, 990, 994, 998, 998, 1007, 1007, 1013, 1027, 1027, 1060, 1065, 1065, 1066, 1107, 1107, 1122, 1126, 1126, 1147, 1148, 1148, 1150, 1179, 1179], "L": [69, 73, 82, 82, 88, 97, 98, 100, 102, 105, 132, 137, 152, 152, 162, 164, 170, 172, 181, 184, 194, 200, 212, 214, 216, 229, 233, 238, 248, 252, 257, 265, 271, 272, 285, 293, 297, 310, 311, 330, 345, 347, 357, 366, 373, 389, 393, 397, 398, 401, 409, 417, 421, 422, 424, 425, 430, 436, 446, 450, 492, 497, 508, 536, 544, 555, 568, 577, 605, 647, 661, 682, 686, 701, 704, 704, 738, 738, 776, 796, 802, 810, 813, 820, 992, 993, 994, 1000, 1004, 1007, 1014, 1023, 1029, 1062, 1064, 1065, 1079, 1098, 1107, 1115, 1121, 1128, 1143, 1152, 1158, 1161, 1170, 1172]}, "dispersion_cm-1": {"(ζ, 0, 0)": {"ζ = 0": [0, 0, 0, 64, 64, 71, 120, 121, 121, 128, 128, 132, 132, 133, 133, 141, 144, 144, 167, 167, 195, "…", 1143, 1143, 1151, 1170, 1170, 1196], "ζ = 1/4*": [30, 39, 47, 63, 72, 78, 111, 113, 115, 122, 126, 128, 130, 134, 137, "…", 1146, 1149, 1171, 1172, 1195], "ζ = 1/2": [53, 53, 76, 76, 82, 85, 87, 89, 108, 118, 124, 127, 131, 134, 144, "…", 1143, 1148, 1173, 1174, 1194]}, "(ζ, ζ, 0)": {"ζ = 0": [0, 0, 0, 64, 64, 71, 120, 121, 121, 128, 128, 132, 132, 133, 133, 141, 144, 144, 167, 167, 195, "…", 1143, 1143, 1151, 1170, 1170, 1196], "ζ = 1/3*": [60, 60, 63, 85, 88, 88, 89, 99, 99, 100, 125, 125, 134, 134, 134, 156, 156, 166, 173, 173, 195, 202, "…", 1131, 1140, 1140, 1147, 1175, 1175, 1190], "ζ = 1/2": [53, 53, 76, 76, 82, 85, 87, 89, 108, 118, 124, 127, 131, 134, 144, "…", 1143, 1148, 1173, 1174, 1194]}, "(0, 0, ζ)": {"ζ = 0": [0, 0, 0, 64, 64, 71, 120, 121, 121, 127, 127, 132, 132, 132, 133, 141, 144, 144, 167, 167, 195, 195, 216, 221, "…", 1127, 1143, 1143, 1151, 1170, 1170, 1202], "ζ = 1/4*": [43, 75, 78, 85, 88, 94, 95, 101, 103, 109, 115, 116, 123, 132, 137, "…", 1148, 1148, 1163, 1164, 1195], "ζ = 1/2": [53, 67, 67, 73, 74, 74, 74, 115, 115, 116, 125, 125, 155, 156, 156, 160, 167, 167, 183, 183, 184, 188, "…", 1126, 1126, 1147, 1148, 1148, 1150, 1179, 1179]}}, "density_of_states": {"bin_width_cm-1": 100, "percent_of_modes": [7, 13, 14, 11, 12, 5, 5, 7, 3, 3, 9, 10, 0]}, "mean_frequency_cm-1": 532, "mean_frequency_by_element_cm-1": {"Ge": 309, "Si": 602, "O": 533}, "debye_temperature_of_the_mean_frequency_K": 1021, "widest_gap_cm-1": 159, "branch_groups": [{"branches": 69, "range_cm-1": [0, 630], "kinetic_energy_percent": {"O": 70, "Si": 19, "Ge": 11}}, {"branches": 15, "range_cm-1": [640, 830], "kinetic_energy_percent": {"Si": 60, "O": 33}}, {"branches": 18, "range_cm-1": [989, 1131], "kinetic_energy_percent": {"O": 78, "Si": 20}}, {"branches": 6, "range_cm-1": [1138, 1202], "kinetic_energy_percent": {"O": 78, "Si": 22}}], "zero_point_energy_meV_per_atom": 98.9, "vibrational_free_energy_meV_per_atom": {"50 K": 99, "100 K": 98, "200 K": 91, "298 K": 78, "600 K": 10, "1000 K": -131}, "vibrational_entropy_J_per_K_mol_atoms": {"50 K": 1.0, "100 K": 3.7, "200 K": 9.6, "298 K": 15.0, "600 K": 27.8, "1000 K": 39.2}, "isochoric_heat_capacity_J_per_K_mol_atoms": {"50 K": 2.2, "100 K": 5.8, "200 K": 11.5, "298 K": 15.3, "600 K": 21.1, "1000 K": 23.3}, "isochoric_specific_heat_at_298_K_J_per_g_K": 0.645, "mean_on_site_force_constant_N_per_m": {"Ge": 646, "Si": 771, "O": 392}, "rms_displacement_along_one_axis_at_298_K_Å": {"Ge": 0.076, "Si": 0.076, "O": 0.105}, "rms_displacement_along_one_axis_at_0_K_Å": {"Ge": 0.037, "Si": 0.042, "O": 0.06}, "rms_displacement_by_axis_at_298_K_Å": {"Ge": {"c": 0.071, "perpendicular to c": 0.079}, "Si": {"c": 0.072, "perpendicular to c": 0.078}, "O": {"c": 0.101, "perpendicular to c": 0.106}}}, "ground_state": {"method": "r²SCAN", "program": "dft", "energy_above_hull_meV_per_atom": 22, "magnetic_order": "none"}, "notes_on_the_results": {"notes": ["The zone's boundary is listed only where a wave doubles the cell. The softest mode there has 48% of its kinetic energy on O, 31% on Ge and 21% on Si, and moves the atoms mostly perpendicular to c. O moves furthest."]}, "run_times": {"this_property": ["r²SCAN single point, 169 runs: from 18 s (36 atoms, 72 k-points) to 72 s (72 atoms, 36 k-points) on 16 vCPUs, summing to 1.9 h.", "r²SCAN DFPT permittivity and Born charges with their ground state (36 atoms, 36 k-points, further k-points of its own for the field's response): 36 s on 16 vCPUs (AMD EPYC).", "phonopy, phonon spectrum and thermal properties from given force constants (36 atoms): 11 s on 4 vCPUs (AMD EPYC).", "phonopy, phonon density of states from given force constants (36 atoms): 4 s on 4 vCPUs (AMD EPYC).", "phonopy, phonon dispersion from given force constants (36 atoms): 3 s on 4 vCPUs (AMD EPYC).", "Together these used 31 vCPU-hours."]}}